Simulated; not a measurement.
{"formula": "SrPd2Sb", "space_group": "R-3m", "property": "Mössbauer parameters", "of": {"nucleus": "121Sb"}, "method": {"name": "r²SCAN", "program": "dft", "known_error": "In our tests its isomer shifts missed 16 measured ones by 0.5 mm/s on average, and its quadrupole couplings missed 83 measured ones of various elements, three of them Sb's, by 10% in the median."}, "notes": ["The parameters are for atoms at rest. Velocities are for the γ ray of 37.13 keV. The coupling is eQVzz, for the ground level's tabulated quadrupole moment Q of −543 mb (Stone, IAEA, INDC(NDS)-0833, 2021).", "The isomer shift is against InSb, from the density at the nucleus by a straight line that is fitted to the measured shifts of 16 sites. In our tests that line put InSb itself at +0.47 mm/s, and not at zero. How well it ranks similar crystals hasn't been tested.", "Spin–orbit coupling is left out, which can move the gradients at and beside Sb. In our tests it moved some heavy elements' by next to nothing, and Bi's in Bi₂Se₃ by over half."], "caution": "Some of these results are doubtful; see the notes after them.", "structure": {"cell": {"a": 4.613, "c": 15.547}, "sites": [["Sr", "3a", 0, 0, 0], ["Pd", "6c", 0, 0, 0.1979], ["Sb", "3b", 0, 0, 0.5]], "relaxed_in": "r²SCAN", "starting_structure": "a calculated one from the Alexandria database"}, "values": {"sites": {"Sb": {"isomer_shift_mm_per_s": 2.29, "quadrupole_coupling_mm_per_s": 0.96, "Vzz_1e21_V_per_m2": -2.2, "asymmetry": 0, "Vzz_axis": "along c"}}}, "ground_state": {"method": "r²SCAN", "program": "dft", "energy_above_hull_meV_per_atom": 50, "magnetic_order": "none"}, "notes_on_the_results": {"notes": ["At Sb, a coarser mesh of k-points changes the quadrupole coupling by 0.05 mm/s.", "By Löwdin's projections, Sb's valence shell holds 1.46 s and 3.67 p electrons, of which the p orbital along the axis of Vzz holds 1.31 electrons, and the two across it 1.18 each on average. These counts move charge from anions to cations, so they compare only between sites with like neighbours, and to about 0.03 electron. In our tests an imbalance of under 0.2 electron followed the gradient poorly. In a few test crystals an s electron was worth about −19 mm/s of shift, and a p electron +1.", "The remaining notes are on the crystal's structure and ground state.", "The crystal lies 50 meV per atom above another structure of this formula, one built by analogy with a form of SrPd₂Ge, in space group Pna2_1."]}, "run_times": {"this_property": ["r²SCAN single point with electric field gradients, 2 runs (4 atoms): 6 s (5,324 k-points) and 12 s (12,096 k-points) on 16 vCPUs (AMD EPYC).", "r²SCAN single point (4 atoms, 2,560 k-points): 43 s on 4 vCPUs (Intel Xeon).", "Together these used 7.7 vCPU-minutes."]}}